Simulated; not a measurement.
{"formula": "Sr2PtAu", "space_group": "P4/mmm", "property": "relaxed structure and formation energy", "method": {"name": "r²SCAN", "program": "our DFT code", "known_error": "On alloys and other crystals with few anions or none in our tests, it missed measured formation enthalpies by 0.05 eV per atom and volumes by 1.5% on average. Its competing phases and elements may have used any of our builds. Put on one zero, their energies agreed within 0.13 meV per atom in nine of ten, but about one magnetic run in fifty ended in another state."}, "notes": ["A learned potential took the relaxation's first steps, and DFT finished it. No distortion of lower symmetry was looked for, except any that an order of spins or orbitals brings, so the crystal may be unstable against one.", "The values with spin–orbit coupling rest on a further run, with no atom moved. All the others leave it out. In our tests on six compounds, our DFT code and VASP differed by 0.01 eV per atom on average in the coupling's effect on the formation energy.", "The hull is built from a list of measured and predicted phases of these elements, in the same method. Most of those were relaxed by a learned potential and then loosely by DFT, which in a few left the potential's cell as it was.", "In our tests the cohesive energies of 22 transition metals missed by 0.4 eV per atom on average, and a compound carries its elements' errors in proportion.", "The states at the Fermi level are averaged over about 0.1 eV.", "The formation energy is relative to fcc Sr (ferromagnetic in r²SCAN, unlike the real metal; the moments lower that metal by about 8 meV per Sr atom), fcc Pt and fcc Au."], "structure": {"cell": {"a": 3.73, "c": 7.489}, "sites": [["Sr", "2g", 0, 0, 0.2366], ["Pt", "1c", 0.5, 0.5, 0], ["Au", "1d", 0.5, 0.5, 0.5]], "relaxed_in": "r²SCAN", "before_relaxation": {"source": "a calculated one from the Open Quantum Materials Database", "space_group": "P4/mmm", "cell": {"a": 3.726, "c": 7.521}, "sites": [["Sr", "2g", 0, 0, 0.2363], ["Pt", "1c", 0.5, 0.5, 0], ["Au", "1d", 0.5, 0.5, 0.5]]}}, "values": {"formation_energy_eV_per_atom": -0.806, "energy_above_hull_meV_per_atom": 70, "cohesive_energy_eV_per_atom": 3.98, "band_gap_eV": 0.0, "states_at_fermi_level_per_eV_per_atom": 0.46, "unenhanced_sommerfeld_coefficient_mJ_per_K2_per_mol_of_atoms": 1.08, "density_g_per_cm3": 9.04, "volume_Å3_per_atom": 26.05, "magnetic_order": "none", "formation_energy_with_spin_orbit_eV_per_atom": -0.76, "band_gap_with_spin_orbit_eV": 0.0, "states_at_fermi_level_with_spin_orbit_per_eV_per_atom": 0.43, "dimensions_of_bonding": 3, "is_polar": false, "nearest_neighbours_Å": {"Sr–Pt": 3.18, "Sr–Au": 3.29}, "neighbours": {"Sr": "4 Pt at 3.18 Å, 4 Au at 3.29 Å and 5 Sr (1 at 3.54 and 4 at 3.73 Å)", "Pt": "8 Sr at 3.18 Å [cube]", "Au": "8 Sr at 3.29 Å"}, "shortest_distances_of_other_pairs_Å": {"Pt–Pt": 3.73, "Au–Au": 3.73, "Pt–Au": 3.74}, "lowest_mixture_of_other_formulas": [{"formula": "SrAu", "space_group": "P2_1/m", "share_of_atoms": 0.5, "formation_energy_eV_per_atom": -0.822, "structure_is_from": "the Materials Project"}, {"formula": "SrPt", "space_group": "P6_3/mmc", "share_of_atoms": 0.5, "formation_energy_eV_per_atom": -0.902, "structure_is_by_analogy": true}], "energy_above_that_mixture_meV_per_atom": 56}, "notes_on_the_results": {"notes": ["The crystal lies 70 meV per atom above another structure of this formula, one from Alexandria in space group P2_1/m. That structure has a formation energy of −0.875 eV per atom and 27.8 Å³ per atom, and is listed with 8 atoms in its primitive cell. On its own mesh of k-points, that structure's gap is zero in r²SCAN.", "No lower state came from starting with parallel spins."]}, "run_times": {"relaxation_and_ground_state": ["The learned potential PET-MAD, first guess at the structure, which DFT may not use (4 atoms): 11 s on 4 vCPUs (AMD EPYC).", "Our DFT code, r²SCAN single point, 4 runs (4 atoms): from 6 s (294 k-points, light settings) to 9 s (294 k-points, spin-polarised, light settings) on 4 vCPUs (Intel Xeon), summing to 32 s.", "Our DFT code, r²SCAN relaxation (4 atoms, 384 k-points, 4 steps): 10 s on 4 vCPUs (Intel Xeon).", "Our DFT code, r²SCAN relaxation (4 atoms, 1,944 k-points, 5 steps): 16 s on 16 vCPUs (Intel Xeon).", "Our DFT code, r²SCAN single point with band energies (4 atoms, 432 k-points, bands at 205 k-points): 15 s on 4 vCPUs (Intel Xeon).", "Our DFT code, r²SCAN single point with density of states (4 atoms, 1,600 k-points): 25 s on 4 vCPUs (Intel Xeon).", "Our DFT code, r²SCAN+SOC single point with density of states (4 atoms, 1,600 k-points): 14 s on 16 vCPUs (AMD EPYC).", "Together these used 14 vCPU-minutes."]}}